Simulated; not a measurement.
{"formula": "Dy2Ni3Si5", "space_group": "Ibam", "property": "relaxed structure and formation energy", "method": {"name": "r²SCAN", "program": "our DFT code", "known_error": "On compounds of trivalent lanthanides with 4f in the core in our tests, it missed measured volumes by 1.5% and five formation enthalpies by 0.1 eV per atom on average. Its competing phases and elements may have used one too. Put on one zero, their energies agreed within 0.13 meV per atom in nine of ten, but about one magnetic run in fifty ended in another state."}, "notes": ["A learned potential took the relaxation's first steps, and DFT finished it. No distortion of lower symmetry was looked for, except any that an order of spins or orbitals brings, so the crystal may be unstable against one.", "The hull is built from a list of measured and predicted phases of these elements, in the same method. Most of those were relaxed by a learned potential and then loosely by DFT, which in a few left the potential's cell as it was.", "The states at the Fermi level are averaged over about 0.1 eV.", "A label such as Ni1 counts that element's sites, in the structure's order.", "The formation energy is relative to hcp Dy (taken without spin, though weak 5d moments would lower it by about 20 meV per atom), ferromagnetic fcc Ni and diamond Si.", "Our list of phases has no other structure of this formula, so none was compared.", "Dy is calculated as trivalent, with its 4f electrons held in the core, so their moment and levels are left out. Its PAW file is pslibrary's, regenerated with an added f projector that was set by agreement with VASP.", "Holding 4f in the core leaves false steps in formation energy from one lanthanide to the next. The energy above the hull mostly cancels these steps. A frozen 4f shell overstates the lanthanides' contraction. In our r²SCAN tests against measured cells, insulators' volumes were typically 2% too large with Pr or Nd and 1 to 2% too small with Dy to Tm, against 0.5% too large with Y, La or Lu."], "structure": {"cell": {"a": 9.528, "b": 11.047, "c": 5.62}, "sites": [["Dy", "8j", 0.2366, 0.3691, 0], ["Ni", "4a", 0, 0, 0.25], ["Ni", "8j", 0.1132, 0.6337, 0], ["Si", "4b", 0.5, 0, 0.25], ["Si", "8g", 0, 0.2353, 0.25], ["Si", "8j", 0.1509, 0.1077, 0]], "relaxed_in": "r²SCAN", "before_relaxation": {"source": "a calculated one from the Materials Project", "space_group": "Ibam", "cell": {"a": 9.524, "b": 11.036, "c": 5.635}, "sites": [["Dy", "8j", 0.2362, 0.3691, 0], ["Ni", "4a", 0, 0, 0.25], ["Ni", "8j", 0.1134, 0.6338, 0], ["Si", "4b", 0.5, 0, 0.25], ["Si", "8g", 0, 0.235, 0.25], ["Si", "8j", 0.1508, 0.1077, 0]]}}, "values": {"formation_energy_eV_per_atom": -0.823, "energy_above_hull_meV_per_atom": 0, "band_gap_eV": 0.0, "states_at_fermi_level_per_eV_per_atom": 0.24, "unenhanced_sommerfeld_coefficient_mJ_per_K2_per_mol_of_atoms": 0.56, "density_g_per_cm3": 7.2, "volume_Å3_per_atom": 14.79, "magnetic_order_without_4f_moments": "none", "dimensions_of_bonding": 3, "is_polar": false, "nearest_neighbours_Å": {"Ni–Si": 2.27, "Dy–Si": 2.85}, "neighbours": {"Dy": "10 Si at 2.85 to 3.10 Å and 6 Ni at 2.97 to 3.22 Å", "Ni1": "6 Si (4 at 2.34 and 2 at 2.60 Å), 2 Ni at 2.81 Å and 4 Dy at 3.22 Å", "Ni2": "5 Si (1 at 2.27, 2 at 2.29 and 2 at 2.31 Å) and 4 Dy (1 at 2.97, 2 at 3.05 and 1 at 3.15 Å)", "Si1": "4 Ni at 2.31 Å, 4 Si (2 at 2.81 and 2 at 2.92 Å) and 4 Dy at 3.02 Å", "Si2": "3 Ni (2 at 2.29 and 1 at 2.60 Å), 2 Si at 2.45 Å and 4 Dy (2 at 3.04 and 2 at 3.10 Å) [3 more Si at 2.81 to 2.92 Å]", "Si3": "3 Ni (1 at 2.27 and 2 at 2.34 Å), 2 Si at 2.45 Å and 4 Dy (1 at 2.85, 1 at 3.00 and 2 at 3.02 Å)"}, "shortest_distances_of_other_pairs_Å": {"Dy–Dy": 3.86}, "lowest_mixture_of_other_formulas": [{"formula": "DyNiSi2", "space_group": "Cmcm", "share_of_atoms": 0.6, "formation_energy_eV_per_atom": -0.886, "structure_is_from": "the Materials Project"}, {"formula": "DyNi2Si2", "space_group": "I4/mmm", "share_of_atoms": 0.25, "formation_energy_eV_per_atom": -0.884, "structure_is_from": "the Materials Project"}, {"formula": "NiSi2", "space_group": "Fm-3m", "share_of_atoms": 0.15, "formation_energy_eV_per_atom": -0.351, "structure_is_from": "the Materials Project"}], "energy_above_that_mixture_meV_per_atom": -17}, "measured": ["The measured magnetic order of its Dy atoms is antiferromagnetic, by magnetic measurements, at low temperature (Mazumdar et al., Journal of Magnetism and Magnetic Materials, 1995). The calculation holds the 4f electrons of Dy in the core, and so leaves out their moments.", "The measured Néel temperature of its Dy atoms is about 9.5 K, by magnetic measurements (Mazumdar et al., Journal of Magnetism and Magnetic Materials, 1995). The calculation holds the 4f electrons of Dy in the core, and so leaves out their moments.", "A real order can be non-collinear, or repeat over a longer distance than any of the few arrangements that are calculated."], "notes_on_the_results": {"notes": ["The relaxed crystal is itself among the listed phases, one from the Materials Project, and the Materials Project or the COD lists a sample in its space group.", "No lower state came from starting with parallel spins.", "Its electrons could fill whole bands, but these overlap the next by at least 0.81 eV."]}, "run_times": {"relaxation_and_ground_state": ["The learned potential PET-OMat, first guess at the structure, which DFT may not use (20 atoms): 9 s on 4 vCPUs (AMD EPYC).", "Our DFT code, r²SCAN single point, 2 runs (20 atoms): 18 s (144 k-points, light settings) and 23 s (32 k-points, spin-polarised) on 4 vCPUs (AMD EPYC).", "Our DFT code, r²SCAN single point, 3 runs (20 atoms): from 13 s (144 k-points, spin-polarised, light settings) to 17 s (360 k-points) on 16 vCPUs (AMD EPYC), summing to 44 s.", "Our DFT code, r²SCAN relaxation (20 atoms, 144 k-points, 5 steps): 22 s on 16 vCPUs (AMD EPYC).", "Our DFT code, r²SCAN single point with band energies, 4 runs (20 atoms, 144 k-points): from 13 s (bands at 34 k-points) to 58 s (bands at 427 k-points) on 16 vCPUs (AMD EPYC), summing to 1.9 min.", "Together these used 51 vCPU-minutes."]}}